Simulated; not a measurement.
{"formula": "Bi2ScS4Br", "space_group": "C2/m", "property": "relaxed structure and formation energy", "method": {"name": "r²SCAN+rVV10", "program": "dft", "known_error": "On layered crystals in our tests, it missed measured formation enthalpies by 0.08 eV per atom and volumes by 1.9% on average. Its competing phases and elements may have used any of our builds. Put on one zero, their energies agreed within 0.13 meV per atom in nine of ten, but about one magnetic run in fifty ended in another state."}, "notes": ["A learned potential took the relaxation's first steps, and DFT finished it. No distortion of lower symmetry was looked for, except any that an order of spins or orbitals brings, so the crystal may be unstable against one.", "The values with spin–orbit coupling rest on a further run, with no atom moved. All the others leave it out. In our tests on four compounds of Pb, formation energies lay 0.12 eV per atom below measured enthalpies on average without the coupling, and 0.03 below with it.", "The hull is built from a list of measured and predicted phases of these elements, in the same method. Most of those were relaxed by a learned potential and then loosely by DFT, which in a few left the potential's cell as it was.", "In our tests the cohesive energies of 22 transition metals missed by 0.4 eV per atom on average, and a compound carries its elements' errors in proportion.", "Without spin–orbit coupling, which lowers free atoms of Tl, Pb, Bi and Po, the cohesive energy is too high.", "A label such as S1 counts that element's sites, in the structure's order.", "Our list of phases has no other structure of this formula, so none was compared.", "Without spin–orbit coupling, the gap in r²SCAN+rVV10 of a compound of Pb, Bi or Po can be far wider than the real one, as it is in PbTe and Bi₂Te₃.", "With spin–orbit coupling a gap in r²SCAN+rVV10 is usually too narrow, so it needn't be nearer the real one than the gap without."], "structure": {"cell": {"a": 12.499, "b": 3.859, "c": 8.808, "beta": 115.72}, "sites": [["Bi", "4i", 0.2134, 0, 0.7383], ["Sc", "2a", 0, 0, 0], ["S", "4i", 0.1585, 0, 0.3097], ["S", "4i", 0.3819, 0, 0.0575], ["Br", "2d", 0, 0.5, 0.5]], "relaxed_in": "r²SCAN+rVV10", "before_relaxation": {"source": "a calculated one, made by putting other elements into a structure from the Materials Project or the Crystallography Open Database and relaxing it with the learned potential PET-OMat", "space_group": "C2/m", "cell": {"a": 12.785, "b": 3.851, "c": 9.652, "beta": 118.86}, "sites": [["Bi", "4i", 0.2069, 0, 0.7595], ["Sc", "2a", 0, 0, 0], ["S", "4i", 0.1703, 0, 0.2901], ["S", "4i", 0.3883, 0, 0.0607], ["Br", "2d", 0, 0.5, 0.5]]}}, "values": {"formation_energy_eV_per_atom": -1.078, "energy_above_hull_meV_per_atom": 1, "cohesive_energy_eV_per_atom": 3.97, "band_gap_eV": 2.15, "gap_is_direct": false, "least_direct_gap_eV": 2.23, "density_g_per_cm3": 5.82, "volume_Å3_per_atom": 23.92, "magnetic_order": "none", "formation_energy_with_spin_orbit_eV_per_atom": -0.999, "band_gap_with_spin_orbit_eV": 1.59, "least_direct_gap_with_spin_orbit_eV": 1.63, "dimensions_of_bonding": 2, "is_polar": false, "nearest_neighbours_Å": {"Sc–S": 2.58, "Bi–S": 2.66, "Bi–Br": 3.22}, "neighbours": {"Bi": "5 S (2 at 2.66, 1 at 2.68 and 2 at 3.20 Å) and 2 Br at 3.22 Å [1 more S at 3.53 Å]", "Sc": "6 S (2 at 2.58 and 4 at 2.61 Å) [ScS₆ octahedron, angles 85 to 95°]", "S1": "1 Sc at 2.58 Å and 2 Bi at 2.66 Å", "S2": "2 Sc at 2.61 Å and 3 Bi (1 at 2.68 and 2 at 3.20 Å)", "Br": "4 Bi at 3.22 Å"}, "shortest_distances_of_other_pairs_Å": {"Bi–Sc": 3.83, "Bi–Bi": 3.86, "Sc–Sc": 3.86}, "lowest_mixture_of_other_formulas": [{"formula": "BiSBr", "space_group": "Pnma", "share_of_atoms": 0.375, "formation_energy_eV_per_atom": -0.655, "structure_is_from": "the Materials Project"}, {"formula": "Bi2S3", "space_group": "Pnma", "share_of_atoms": 0.312, "formation_energy_eV_per_atom": -0.454, "structure_is_from": "the Materials Project"}, {"formula": "Sc2S3", "space_group": "Fddd", "share_of_atoms": 0.312, "formation_energy_eV_per_atom": -2.215, "structure_is_from": "the Materials Project"}], "energy_above_that_mixture_meV_per_atom": 1}, "notes_on_the_results": {"notes": ["Through its 5 S and 2 Br, Bi shares faces with 2 Bi, edges with 3 Bi and 3 Sc, and corners with 2 Bi and 2 Sc. Through its 6 S, Sc shares edges with 6 Bi and 2 Sc, and corners with 4 Bi.", "The strongest bonds, judged by their lengths, form layers, and the shortest contact between those is Bi–S at 3.20 Å.", "The formation energy is relative to rhombohedral Bi, hcp Sc (ferromagnetic in r²SCAN+rVV10, unlike the real metal; the moments lower that metal by about 40 meV per Sc atom), orthorhombic S₈ and solid Br₂.", "No moments survive from a start with parallel spins.", "The band gap is indirect, from Γ to the zone-boundary point k = (1, 0, 0). The least direct gap lies at the zone-boundary point k = (1, 0, 0). Here k is in the reciprocal axes of the conventional cell."]}, "run_times": {"relaxation_and_ground_state": ["r²SCAN+rVV10 single point, 2 runs (8 atoms): 8 s (36 k-points) and 18 s (54 k-points, spin-polarised) on 4 vCPUs (Intel Xeon).", "r²SCAN+rVV10 relaxation (8 atoms, 54 k-points, 9 steps): 31 s on 4 vCPUs (Intel Xeon).", "r²SCAN+rVV10 relaxation (8 atoms, 240 k-points, 4 steps): 15 s on 16 vCPUs (Intel Xeon).", "r²SCAN+rVV10 single point with band energies (8 atoms, 54 k-points, bands at 105 k-points): 10 s on 16 vCPUs (Intel Xeon).", "r²SCAN+rVV10 single point with band energies (8 atoms, 54 k-points, bands at 10 k-points): 11 s on 4 vCPUs (Intel Xeon).", "r²SCAN+rVV10+SOC single point with band energies, 2 runs (8 atoms, 36 k-points): 7 s (bands at 10 k-points) and 12 s (with a search for the band edges over many further k-points) on 16 vCPUs (Intel Xeon).", "Together these used 16 vCPU-minutes."]}}